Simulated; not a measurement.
{"material": "amorphous Ta₃₈Ga₃₇Ti₂₅ oxide", "nominal_atomic_percent": {"Ga": 12.31, "O": 66.72, "Ta": 12.65, "Ti": 8.32}, "how_its_cells_were_made": "The learned potential PET-MAD-S 1.6 cooled 6 melts of about 96 atoms (starting temperature 3900 to 4300 K) at 86 to 95 K/ps, with its pressure corrected to DFT's, to 45% of their starting temperature, and then to 300 K in a few ps. VASP, in r²SCAN+rVV10 without spin, then relaxed each glass's atoms and volume at 0 K. Springs kept the hot anions from pairing. So fast a quench leaves more disorder than a real glass has, and the composition may really crystallise or unmix.", "cell": "Number 2 of 6. One cell's values scatter about the glass's.", "atoms_in_the_cell": {"Ga": 12, "O": 64, "Ta": 12, "Ti": 8}, "structure": {"method": "A learned potential's quench, last relaxed in r²SCAN+rVV10 by our DFT code.", "cubic_cell_side_angstrom": 10.72, "positions_angstrom": {"Ga": [[1.81, 4.29, 3.06], [9.94, 2.93, 2.86], [6.74, 2.92, 5.34], [7.59, 3.39, 1.35], [0.42, 7.19, 2.76], [2.37, 6.21, 0.52], [9.74, 2.64, 5.59], [6.03, 3.06, 8.44], [4.54, 8.02, 10.08], [1.58, 7.63, 8.45], [6.54, 7.65, 5.13], [9.11, 6.98, 7.26]], "O": [[1.54, 0.77, 4.28], [5.56, 2.65, 6.74], [7.86, 4.4, 10.59], [10.65, 4.35, 4.01], [6.81, 6.1, 3.84], [8.1, 10.36, 2.94], [5.41, 4.03, 4.62], [7.21, 9.54, 5.41], [9.54, 8.73, 10.15], [9.24, 5.66, 8.7], [9.06, 1.17, 6.53], [5.2, 8.64, 4.29], [8.31, 4.04, 2.94], [3.64, 4.14, 2.62], [3.0, 2.26, 7.04], [6.4, 4.89, 8.14], [10.05, 5.71, 5.97], [1.47, 5.83, 2.07], [9.43, 6.68, 3.08], [10.55, 8.13, 7.45], [3.43, 7.75, 0.77], [5.44, 6.35, 9.76], [1.74, 6.73, 6.8], [8.29, 10.14, 8.31], [10.27, 2.75, 8.94], [10.18, 0.55, 9.97], [2.03, 9.46, 6.05], [4.3, 10.62, 6.12], [3.65, 1.9, 4.69], [1.08, 6.45, 9.87], [0.55, 3.16, 6.32], [0.93, 0.48, 1.17], [4.29, 6.75, 2.96], [6.43, 1.94, 1.57], [1.08, 7.22, 4.45], [9.58, 1.6, 4.08], [5.83, 4.44, 1.55], [5.4, 7.02, 6.43], [5.15, 10.71, 3.1], [6.89, 1.21, 4.77], [1.05, 0.81, 7.32], [3.47, 1.72, 1.51], [7.56, 10.48, 0.2], [0.22, 4.14, 0.25], [9.26, 2.32, 1.19], [5.63, 9.12, 1.32], [3.77, 4.73, 7.13], [1.6, 9.17, 9.5], [3.21, 4.64, 0.07], [5.06, 2.87, 9.93], [1.87, 2.18, 9.83], [8.15, 6.94, 5.65], [3.48, 7.35, 8.64], [7.64, 7.49, 8.3], [9.99, 9.5, 4.99], [2.79, 9.78, 2.63], [1.07, 2.7, 2.24], [8.3, 3.83, 5.59], [1.28, 4.53, 8.03], [7.53, 7.35, 0.13], [7.56, 2.12, 8.81], [2.47, 4.47, 4.86], [0.59, 8.48, 1.53], [5.72, 9.17, 9.38]], "Ta": [[6.7, 0.1, 1.83], [7.4, 5.92, 9.65], [4.31, 8.67, 2.56], [4.29, 3.34, 0.85], [4.76, 6.08, 7.82], [0.28, 2.17, 0.18], [8.72, 5.52, 4.3], [1.11, 5.11, 6.08], [7.57, 8.98, 9.68], [0.32, 9.55, 0.04], [2.49, 0.62, 5.91], [9.02, 1.13, 8.41]], "Ti": [[1.43, 2.43, 8.04], [0.63, 8.43, 5.74], [5.21, 5.22, 3.12], [8.64, 10.65, 4.73], [2.21, 0.84, 2.53], [0.07, 4.9, 9.38], [5.62, 10.53, 4.91], [3.96, 3.32, 5.69]]}}, "density": {"method": "The volume that VASP's r²SCAN+rVV10 gave after the learned potential's quench.", "known_error": "It was 4% from the measured density (root mean square) in 45 oxide glasses and dense films.", "g_per_cm3": 5.95}, "thermal_conductivity": {"method": "Calculated by the harmonic theory of Allen and Feldman, in r²SCAN+rVV10 without spin, by our plane-wave PAW DFT code. That relaxed the cell's atoms again at its volume, to 0.003 eV/Å, and found its force constants by perturbation theory, at 500 eV and Γ. They were interpolated to 4×4×4 wavevectors, with the long-ranged forces of the Born charges. A mode's diffusivity sums its couplings to the others by the heat flux, and we gave that sum's delta function a Gaussian's standard deviation of 1.2 meV, which is four spacings of the lower half of the modes. The modes have Bose–Einstein statistics, and the structure is frozen at every temperature. Anharmonicity, the long free paths of sound waves, any electrons' heat and a film's interfaces are left out.", "known_error": "It usually reads low, and it failed its check on films. For about 55 bulk oxide glasses at room temperature, it gave a median 0.8 of the measured value, and 0.65 to 1.1 for eight in ten. About a quarter of those were measured as diffusivities, which we multiplied by our own heat capacities. For 19 oxide and nitride films the median was 0.8 too, but that range was 0.5 to 1.6, and it predicted the changes between one laboratory's films no better than assuming none. In–Zn and In–Ga–Zn oxides read 0.45 to 0.75, and no oxide of Hf or Zr could be checked. Other temperatures are nearly unchecked, and the cold values can be much lower still, as Si₃N₄'s was at 100 K.", "cautions": ["Some of these results are doubtful; see the notes after them."], "at_300_k_w_per_m_k": 0.778, "along_x_y_and_z_at_300_k_w_per_m_k": [0.776, 0.827, 0.732], "by_temperature_w_per_m_k": {"100 K": 0.386, "150 K": 0.531, "200 K": 0.638, "250 K": 0.719, "300 K": 0.778, "400 K": 0.856, "500 K": 0.902, "600 K": 0.93}, "notes_on_the_results": {"cautions": ["In this cell, some interpolated modes away from Γ are imaginary, and are left out."]}}, "dielectric_response": {"method": "Perturbation theory in r²SCAN+rVV10 by our DFT code, on a shifted 2×2×2 mesh, with the ions' part from the harmonic modes at Γ. One soft mode can dominate that part in a cell.", "known_error": "These weren't themselves checked against measurements. In 356 oxide cells both constants were a median 2% above those of a method in VASP, whose static constant erred by about 25% against measured oxides. That one was 1.6 to 1.8 times too high for five of nine films with much La or Zr, and only 0.4 to 0.6 of the four highest measured constants, those of Nb₂O₅, SrTa₂O₆, LaLuO₃ and a bismuth borate.", "electronic_dielectric_constant": 4.14, "static_dielectric_constant": 16.0, "mean_born_charges_e": {"Ga": 3.27, "O": -2.28, "Ta": 5.66, "Ti": 4.88}}, "run_times": ["r²SCAN+rVV10 relaxation, perturbation theory with a field and Allen–Feldman sums in our DFT code (96 atoms): 538 s on 16 vCPUs (AMD EPYC)."]}